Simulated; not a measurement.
{"formula": "Mg3RhSn2", "space_group": "Immm", "property": "Mössbauer parameters", "of": {"nucleus": "119Sn"}, "method": {"name": "r²SCAN", "program": "dft", "known_error": "In our tests its isomer shifts missed 27 measured ones by 0.12 mm/s on average, and its splittings were typically a quarter off, and too large for tin(II)."}, "notes": ["The parameters are for atoms at rest. Velocities are for the γ ray of 23.87 keV. The splitting has the sign of eQVzz, for the excited level's tabulated quadrupole moment Q of −132 mb (Stone, IAEA, INDC(NDS)-0833, 2021).", "The isomer shift is against CaSnO₃ or SnO₂, from the density at the nucleus by a straight line that is fitted to the measured shifts of 27 sites. How well it ranks similar crystals hasn't been tested.", "Spin–orbit coupling is left out, which can move the gradients at and beside Sn. In our tests it moved some heavy elements' by next to nothing, and Bi's in Bi₂Se₃ by over half."], "structure": {"cell": {"a": 4.178, "b": 4.314, "c": 13.743}, "sites": [["Mg", "2a", 0, 0, 0], ["Mg", "4j", 0.5, 0, 0.1528], ["Rh", "2c", 0.5, 0.5, 0], ["Sn", "4j", 0.5, 0, 0.3639]], "relaxed_in": "r²SCAN", "starting_structure": "a calculated one from the Alexandria database"}, "values": {"sites": {"Sn": {"isomer_shift_mm_per_s": 1.93, "quadrupole_splitting_mm_per_s": 0.4, "Vzz_1e21_V_per_m2": -4.37, "asymmetry": 0.8, "Vzz_axis": "along c (towards a neighbouring Mg)"}}}, "ground_state": {"method": "r²SCAN", "program": "dft", "energy_above_hull_meV_per_atom": 70, "magnetic_order": "none"}, "notes_on_the_results": {"notes": ["By Löwdin's projections, Sn's valence shell holds 1.68 s and 3.70 p electrons, of which the p orbital along the axis of Vzz holds 1.24 electrons, and the two across it 1.23 each on average. These counts move charge from anions to cations, so they compare only between sites with like neighbours, and to about 0.03 electron. In our tests an imbalance of under 0.2 electron followed the gradient poorly. In a few test crystals an s electron was worth about +3.6 mm/s of shift, and a p electron −0.4."]}, "run_times": {"this_property": ["r²SCAN single point with electric field gradients, 2 runs (6 atoms): 10 s (1,728 k-points) and 15 s (3,200 k-points) on 16 vCPUs (AMD EPYC).", "r²SCAN single point (6 atoms, 768 k-points): 23 s on 4 vCPUs (AMD EPYC).", "Together these used 8.2 vCPU-minutes."]}}